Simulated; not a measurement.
{"formula": "Tl3CeSc2S6", "space_group": "C2/m", "property": "electric field gradients and quadrupole couplings", "method": {"name": "r²SCAN+rVV10", "program": "dft", "known_error": "In our tests on 74 crystals, none a known magnet or with a U, 83 quadrupole couplings lay typically 10% from the measured ones, but small ones can be far off, and in four salts with nearly degenerate d orbitals Fe's Mössbauer splittings were mostly 1.6 to 3 times too large."}, "notes": ["The gradients are for atoms at rest. Vzz is the tensor's principal value of largest size. A coupling is the size of eQVzz/h, for the isotope's tabulated quadrupole moment Q (Stone, IAEA, INDC(NDS)-0833, 2021). A site's number counts its element's sites in the structure's order.", "Spin–orbit coupling is left out, which can move the gradients at and beside Tl and Ce. In our tests it moved some heavy elements' by next to nothing, and Bi's in Bi₂Se₃ by over half.", "We haven't compared a gradient at Tl1 and Tl2 with measurement, so the known error doesn't cover it.", "The gradients are those of the magnetic state, whose order, uneven filling of the orbitals or slight distortion can give a site a gradient or an asymmetry that the structure's symmetry forbids. Where it makes a site's atoms differ, the largest is given. An NQR line leaves out the hyperfine field of that order, which would split it.", "The remaining notes are on the crystal's structure and ground state.", "r²SCAN leaves the 4f electron of trivalent Ce at the Fermi level, which can make an insulator a metal. A partly filled 4f shell has several states in r²SCAN, and a calculation can end in one that is up to 0.1 eV per atom above the lowest.", "Beside the open 4f shell of trivalent Ce, Eu or Yb, the gap in r²SCAN+rVV10 usually opens at the 4f levels, and was 4 to 8 times too narrow in our tests on five oxides.", "With spin–orbit coupling a gap in r²SCAN+rVV10 is usually too narrow, so it needn't be nearer the real one than the gap without.", "r²SCAN+rVV10 can choose the wrong magnetic order, or give one to a crystal that really has none."], "caution": "Some of these results are doubtful; see the notes after them.", "structure": {"cell": {"a": 6.793, "b": 11.73, "c": 7.744, "beta": 106.91}, "sites": [["Tl", "2a", 0, 0, 0], ["Tl", "4g", 0, 0.3384, 0], ["Ce", "2d", 0, 0.5, 0.5], ["Sc", "4h", 0, 0.1666, 0.5], ["S", "4i", 0.2066, 0, 0.6913], ["S", "8j", 0.2443, 0.3213, 0.6971]], "relaxed_in": "r²SCAN+rVV10", "starting_structure": "a calculated one from the Alexandria database"}, "values": {"sites": {"Tl1": {"Vzz_1e21_V_per_m2": -11.6, "asymmetry": 0.27}, "Tl2": {"Vzz_1e21_V_per_m2": -9.19, "asymmetry": 0.5}, "Ce": {"Vzz_1e21_V_per_m2": null}, "Sc": {"Vzz_1e21_V_per_m2": 0.38, "asymmetry": 0.59, "Vzz_axis": "at 71° to its shortest bond (to S)", "isotope": "45Sc", "quadrupole_coupling_size_MHz": 2.05, "highest_NQR_line_MHz": 0.423}, "S1": {"Vzz_1e21_V_per_m2": -1.48, "asymmetry": 0.46, "isotope": "33S", "quadrupole_coupling_size_MHz": 2.48, "highest_NQR_line_MHz": 1.28}, "S2": {"Vzz_1e21_V_per_m2": -1.65, "asymmetry": 0.82, "isotope": "33S", "quadrupole_coupling_size_MHz": 2.77, "highest_NQR_line_MHz": 1.53}}}, "ground_state": {"method": "r²SCAN+rVV10", "program": "dft", "energy_above_hull_meV_per_atom": 20, "magnetic_order": "ferromagnetic", "kind_of_order_is_decided_in_this_method": false}, "notes_on_the_results": {"notes": ["In 10²¹ V/m², Vzz comes out as +5.88 (asymmetry 0.32) at Ce. That isn't given as a value, since the f shell may be partly filled, and this calculation can't be relied on for which of its orbitals are filled.", "Where the asymmetry is near 1, Vzz's sign and axis say little.", "The remaining notes are on the crystal's structure and ground state.", "The magnetic order is undecided, since the lowest states are too close to rank with confidence."]}, "run_times": {"this_property": ["r²SCAN+rVV10 single point with electric field gradients (12 atoms, 192 k-points, spin-polarised): 78 s on 16 vCPUs (Intel Xeon)."]}}